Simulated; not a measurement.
{"formula": "Mn3Ru3ZnP4", "space_group": "P-6m2", "property": "magnetic ground state among collinear orders", "method": {"name": "r²SCAN", "program": "dft", "known_error": "On metals of V to Ni other than oxides and halides in our tests, it told rightly whether a magnet has a net moment or is an antiferromagnet in 82 of 96, made strong magnets' net moments 14% too large on average, and gave moments to 13 of 22 that have no magnetic order. Its competing phases and elements may have used any of our builds. Put on one zero, their energies agreed within 0.13 meV per atom in nine of ten, but about one magnetic run in fifty ended in another state."}, "notes": ["The moments are spins alone, and a site's is that within a sphere whose radius is about 0.4 of its atom's shortest bond.", "Plain r²SCAN's moments in the antiferromagnetic metals that we tested were about right where the measured ones are large, but 1 to 2 μB too high where those are about 2 μB or less. Plain r²SCAN also gives moments, small or large, to many metals that have no magnetic order."], "caution": "Some of these results are doubtful; see the notes after them.", "structure": {"cell": {"a": 7.172, "c": 3.29}, "sites": [["Mn", "3j", 0.5433, 0.4567, 0], ["Ru", "3k", 0.1959, 0.8041, 0.5], ["Zn", "1a", 0, 0, 0], ["P", "1c", "1/3", "2/3", 0], ["P", "3k", 0.8244, 0.1756, 0.5]], "relaxed_in": "r²SCAN", "starting_structure": "a calculated one from the Open Quantum Materials Database"}, "values": {"magnetic_order": "antiferromagnetic", "kind_of_order_is_decided_in_this_method": true, "net_moment_μB_per_formula_unit": 0.0, "site_moments_μB": {"Mn": [3.1, -3.1]}, "list_of_orders": [{"order": "the ground state's order (spins opposed in none of the Mn–Mn pairs at 2.67 Å, all at 3.29 Å and none at 4.52 Å)", "energy_meV_per_magnetic_atom": -13.0}, {"order": "spins opposed in none of the Mn–Mn pairs at 2.67 Å, none at 3.29 Å and 2/3 at 4.52 Å", "energy_meV_per_magnetic_atom": -5.0}, {"order": "parallel spins", "energy_meV_per_magnetic_atom": 0}, {"order": "spins opposed in none of the Mn–Mn pairs at 2.67 Å, all at 3.29 Å and 2/3 at 4.52 Å", "energy_meV_per_magnetic_atom": 30}]}, "ground_state": {"method": "r²SCAN", "program": "dft", "energy_above_hull_meV_per_atom": 67}, "notes_on_the_results": {"notes": ["By their coarse meshes of k-points, the list's energies can be several meV off.", "Spins are parallel out to 2.65 Å, and opposed in all of the Mn–Mn pairs at 3.29 Å and in all at 4.23 Å. The spins form alternating (001) layers, 3.3 Å apart.", "This is the lowest state found from eight collinear starts. The list's distances and energies, per Mn, are from rougher runs with fewer k-points, on the structure relaxed from parallel spins. With the two compared states relaxed and with the full k-points, this state lies 13.3 meV per Mn below parallel spins. The list leaves out further states, from +158 up."]}}